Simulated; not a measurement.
{"formula": "La3AsO3", "space_group": "C2/m", "property": "orbital make-up of the electronic states", "method": {"name": "r²SCAN, with Löwdin's projections of the states", "program": "our DFT code", "known_error": "In our tests on 61 crystals, our DFT code and VASP agreed within 0.05 eV on a centre and 1 point on a share nine times in ten, but another choice of orbitals often changes a share by 10 to 60% of itself, and typically moves a centre by 0.1 eV, or by 0.3 for an early metal's d and 0.7 for a metal's p."}, "notes": ["Our DFT code projects the states on free atoms' orbitals, made orthogonal by Löwdin's method, and our own script averages over energy, so counts and shares are approximate.", "A shell's centre is the mean energy of the middle 80% of its filled states, over all its element's atoms, and its marks are the means around their 10% and 90% points. Its count includes its share of the bonds, so a formally empty shell has one too.", "What a shell has below the lowest energy that is counted, as in the 2s bands of N, O and F, is left out, so its count can be short.", "Energies are from the valence-band top, and states are counted down to −12 eV, or −17 for As 4s. A shell may have gaps between its marks, so its centre is a mean and needn't be a level. Weight in a distant band can pull a mark far out, and the centre too.", "The shares of the highest filled and the lowest empty state are means over any states that are degenerate with them. Those within 0.3 eV can differ, since a flatter band nearby can outweigh that state.", "The rest of the states lies in shells that aren't named, such as most elements' outer s, or in no orbital, as between the atoms. Most metals' empty p shells aren't projected on, so their neighbours' counts and shares take in part of that weight.", "The d shell of La is wide enough to take in part of the neighbours' states, so its weight in the filled states can be too high.", "The f shell of La is empty in the free atom, so its count is mixed in from other states, and its weight in the filled states depends much on the projection.", "r²SCAN puts the empty f levels of La too low, so their share of the lowest empty states can be too high.", "The remaining notes are on the crystal's structure and ground state.", "The gap in r²SCAN is typically 20 to 30% too narrow, by our tests."], "values": {"filled_shells": {"La 5d": {"electrons_per_atom": 1.3, "centre_eV": -3.81, "lower_mark_eV": -6.0, "upper_mark_eV": -1.1}, "La 4f": {"electrons_per_atom": 0.2, "centre_eV": -3.11, "lower_mark_eV": -4.7, "upper_mark_eV": -0.9}, "As 4s": {"electrons_per_atom": 1.6, "centre_eV": -9.47, "lower_mark_eV": -9.6, "upper_mark_eV": -9.1}, "As 4p": {"electrons_per_atom": 4.0, "centre_eV": -1.37, "lower_mark_eV": -2.2, "upper_mark_eV": -0.6}, "O 2p": {"electrons_per_atom": 4.7, "centre_eV": -4.21, "lower_mark_eV": -4.9, "upper_mark_eV": -3.3}}, "shares_within_0.3_eV_of_the_valence_band_top_percent": {"As 4p": 68, "La 5d": 18, "La 4f": 8, "O 2p": 4, "the rest": 3}, "shares_within_0.3_eV_of_the_conduction_band_bottom_percent": {"La 5d": 65, "La 4f": 21, "O 2p": 6, "As 4p": 1, "the rest": 6}, "shares_of_the_highest_filled_state_percent": {"As 4p": 70, "La 5d": 13, "La 4f": 9, "O 2p": 5, "the rest": 2}, "shares_of_the_lowest_empty_state_percent": {"La 5d": 64, "La 4f": 22, "O 2p": 6, "the rest": 8}}, "structure": {"cell": {"a": 13.771, "b": 4.002, "c": 12.224, "beta": 118.62}, "sites": [["La", "4i", 0.1158, 0, 0.4491], ["La", "4i", 0.1271, 0, 0.8874], ["La", "4i", 0.3405, 0, 0.7902], ["As", "4i", 0.3749, 0, 0.317], ["O", "4i", 0.0657, 0, 0.2082], ["O", "4i", 0.3114, 0, 0.587], ["O", "4i", 0.3384, 0, 0.9902]], "relaxed_in": "r²SCAN", "starting_structure": "a calculated one from the Open Quantum Materials Database"}, "ground_state": {"method": "r²SCAN", "program": "our DFT code", "energy_above_hull_meV_per_atom": 26, "magnetic_order": "none"}, "run_times": {"this_property": ["Our DFT code, r²SCAN single point with density of states (14 atoms, 7×7×7 k-mesh, 15×15×15 k-mesh for the density of states): 2.6 min on 16 vCPUs (AMD EPYC)."]}}